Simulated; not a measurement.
{"formula": "FeRhPt", "space_group": "Cmcm", "property": "Bader charges", "method": {"name": "r²SCAN, with Bader's analysis of the density", "program": "our DFT code", "known_error": "In our tests on over 100 crystals, our DFT code's and VASP's mean charges of an element differed by 0.01 e in the median, and by about 0.3 e at most, in perchlorates, where our DFT code's match a calculation with all the electrons."}, "notes": ["A Bader charge is not an oxidation state: in a salt it's usually smaller, and in an alloy it also counts how the atoms share the space.", "Our own script averages the atoms' charges, and gives any maximum of the density on a bond between two like atoms of a non-metal or metalloid to those atoms.", "Electrons between the atoms, as in an electride, count as an atom's unless the density has a maximum there.", "The values leave out spin–orbit coupling.", "The remaining notes are on the crystal's structure and ground state.", "r²SCAN puts the magnetic metals Cr, Fe and Co too low in energy beside many of their compounds, so one that has been made can seem unstable, most of all where that element is among its competing phases.", "The magnetic orders were compared without spin–orbit coupling, which is strong on Rh, and can change which is lowest.", "r²SCAN can give a metal moments that are too large, or that the real one lacks, and can choose the wrong order."], "values": {"mean_charges_e": {"Fe": 0.79, "Rh": -0.32, "Pt": -0.47}, "mean_basin_volumes_Å3": {"Fe": 10.2, "Rh": 15.4, "Pt": 16.5}}, "structure": {"cell": {"a": 3.662, "b": 11.748, "c": 3.914}, "sites": [["Fe", "4c", 0, 0.0837, 0.25], ["Rh", "4c", 0, 0.4207, 0.25], ["Pt", "4c", 0, 0.7447, 0.25]], "relaxed_in": "r²SCAN", "starting_structure": "a calculated one from the Alexandria database"}, "ground_state": {"method": "r²SCAN", "program": "our DFT code", "energy_above_hull_meV_per_atom": 54, "magnetic_order": "ferromagnetic"}, "run_times": {"this_property": ["Our DFT code, r²SCAN single point with Bader charges (6 atoms, 1,080 k-points, spin-polarised): 1.7 min on 4 vCPUs (AMD EPYC)."]}}